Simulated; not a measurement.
{"formula": "BeGeP2", "space_group": "I-42d", "property": "point defect", "of": {"defect": "P vacancy"}, "method": {"name": "r²SCAN supercell at one k-point, searched from several starting structures in PBEsol, corrected for its size, and set against HSE06's band edges", "program": "VASP 6.6.1, with our DFT code for the band edges and the permittivity, and pydefect 0.10.1 for the correction", "known_error": "Seven anion vacancies' levels were 0.6 eV from measured ones on average; formation energies were 0.5 eV off for Schottky and Frenkel pairs, nearly all in halides, and a like calculation of neutral oxygen vacancies was 0.8 eV off."}, "notes": ["Charges from +3 to −1 were calculated, in a supercell of 48 atoms whose images lie 9.7 Å apart. There, at one mean-value k-point, away from Γ, VASP relaxed twelve defect structures with PBEsol, and then, with r²SCAN, the best at each charge that the defect held. A relaxation stops, often at its first step in the second functional, once it is predicted to gain under 4 meV more in the first or 8 meV in the second, and that gain is counted. One that runs out of steps may have up to 50 meV left. The size correction (after Kumagai and Oba) uses a static permittivity of 10.6 to 10.9 by axis.", "The remaining notes are on the crystal's structure and ground state.", "The gap in r²SCAN is typically 20 to 30% too narrow, by our tests."], "values": {"host_band_gap_eV": 1.62, "stable_charges": [1, 0, -1], "transition_levels": [{"charges": "+1/0", "above_valence_band_eV": 0.54, "below_conduction_band_eV": 1.07}, {"charges": "0/-1", "above_valence_band_eV": 1.11, "below_conduction_band_eV": 0.51}], "formation_energy_with_fermi_level_at_valence_band_top_eV": {"+1": 1.6, "0": 2.14, "-1": 3.25}, "formation_energy_with_fermi_level_in_mid_gap_eV": 2.14, "growth_for_these_energies": {"favours_the_defect": "most", "chemical_potentials_from_elements_at_0_K_eV": {"P": -0.61}, "in_equilibrium_with": ["elemental Ge", "solid Be₃P₂ (structure by analogy)"]}, "opposite_growth": {"chemical_potentials_from_elements_at_0_K_eV": {"P": 0.0}, "in_equilibrium_with": ["elemental P"], "adds_to_formation_energy_eV": 0.61}, "unpaired_electrons": {"+1": 0, "0": 1, "-1": 0}, "capture_of_a_carrier": {"charge_before": 1, "captures": "electron", "zero_phonon_line_eV": 1.07, "relaxation_energy_eV": 0.23, "mean_phonon_energy_meV": 34, "huang_rhys_factor": 6.8, "classical_barrier_to_nonradiative_capture_eV": 0.78, "emission_peak_if_radiative_eV": 0.85, "emission_width_at_300_K_eV": 0.27}}, "structure": {"cell": {"a": 5.185, "c": 10.399}, "sites": [["Be", "4a", 0, 0, 0], ["Ge", "4b", 0, 0, 0.5], ["P", "8d", 0.2245, 0.25, 0.125]], "relaxed_in": "r²SCAN", "starting_structure": "a calculated one from the Materials Project"}, "ground_state": {"method": "r²SCAN", "program": "our DFT code", "energy_above_hull_meV_per_atom": 0, "magnetic_order": "none"}, "notes_on_the_results": {"notes": ["Aligned by the mean electrostatic potential, HSE06's valence-band top lies 0.29 eV below r²SCAN's, and its conduction-band bottom 0.17 eV above r²SCAN's, whose gap is 1.16 eV with the supercell's settings. Unless it is said below, a deep level stays put while those edges move, so its depth changes by that edge's shift.", "At a charge of +1, its 2 nearest Be (at first 2.17 Å away) move about 0.4 Å outwards, and its 2 nearest Ge (at first 2.33 Å away) move about 0.2 Å inwards. At a charge of 0, with one unpaired electron and 52% of the atoms' spin on two Ge, its 2 nearest Be (at first 2.17 Å away) move about 0.35 Å outwards, and its 2 nearest Ge (at first 2.33 Å away) move about 0.25 Å inwards. At a charge of −1, its 2 nearest Be (at first 2.17 Å away) move about 0.25 Å outwards, and its 2 nearest Ge (at first 2.33 Å away) move about 0.3 Å inwards.", "At a charge of +1 the defect can capture an electron from the conduction-band bottom, which frees 1.07 eV. The atoms then move, by 2.1 amu^½ Å in mass-weighted distance, and give 0.23 eV to phonons, so the emission peaks at 0.85 eV. Of that relaxation, 0.02 eV is the correction for the cell's size, mostly for the ions' polarisation beyond it. The motion and its forces are only those within the cell. By the forces that set off that motion, the phonons' mean energy is 34 meV, and so the Huang–Rhys factor is 6.8. That makes the band 0.21 eV wide at half its height in the cold, and 0.27 eV at 300 K. The two states' parabolas cross 0.78 eV up, which is the classical barrier to capture without light. Any error in HSE06's gap passes into these energies. Stiff modes rule the phonons' mean energy, so the Huang–Rhys factor is a lower bound. In our tests in GaN, this method's emission peaks were 0.15 to 0.9 eV too low."]}, "run_times": {"this_property": ["Our DFT code, r²SCAN single point (8 atoms, 75 k-points): 6 s on 4 vCPUs (AMD EPYC).", "Our DFT code, HSE06 single point with band energies (8 atoms, 147 k-points, bands at 1 k-point): 7.2 min on 16 vCPUs (AMD EPYC).", "Our DFT code, r²SCAN single point with band energies (8 atoms, 147 k-points, bands at 4 k-points): 7 s on 4 vCPUs (AMD EPYC).", "Our DFT code, r²SCAN DFPT Γ-point phonons, permittivity and Born charges with their ground state (8 atoms, 147 k-points, further k-points of its own for the field's response): 70 s on 4 vCPUs (Intel Xeon Platinum 8488C).", "pydefect, finite-size charge corrections, 12 runs: 2 to 4 s each on 4 vCPUs, summing to 33 s.", "Its runs, timed or not, include those on the perfect crystal, and any on an element, but not those behind its hull of competing phases."]}}